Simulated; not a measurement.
{"formula": "KNa2PbF8", "space_group": "P2/m", "property": "magnetic ordering temperature, exchange couplings and magnons", "method": {"name": "r²SCAN linear response, with a classical Monte Carlo", "program": "The DFT code and UppASD 6.0.2", "known_error": "Our tests had too few crystals with such spins to give its error."}, "notes": ["The spins are turned slightly, with all the electrons free to relax, and the energy is mapped on E = −Σ J e·e over pairs of unit vectors, so a positive J favours parallel spins.", "The response is on a k-mesh of 54 points, with 252 empty bands and a smearing of 0.05 eV.", "The Curie–Weiss temperature is much rougher than an ordering temperature, and can have the wrong sign where couplings compete.", "With the same couplings, quantum spins S would have mean-field and Curie–Weiss temperatures (S + 1)/S times as large as these classical ones.", "An element's sites are numbered as they come in the structure.", "The values leave out spin–orbit coupling.", "The remaining notes are on the crystal's structure and ground state.", "Where the moments lie on non-metals, the gap in r²SCAN can be far narrower than a hybrid functional's.", "r²SCAN can choose the wrong magnetic order, or give one to a crystal that really has none."], "caution": "Some of these results are doubtful; see the notes after them.", "structure": {"cell": {"a": 5.077, "b": 7.682, "c": 4.971, "beta": 90.89}, "sites": [["K", "1a", 0, 0, 0], ["Na", "2l", 0.5, 0.2737, 0.5], ["Pb", "1b", 0, 0.5, 0], ["F", "2m", 0.3126, 0, 0.4472], ["F", "2n", 0.2521, 0.5, 0.3335], ["F", "4o", 0.2236, 0.2981, 0.8458]], "relaxed_in": "r²SCAN", "starting_structure": "a calculated one from the Alexandria database"}, "values": {"neel_temperature_K": null}, "ground_state": {"method": "r²SCAN", "program": "dft", "energy_above_hull_meV_per_atom": 22, "magnetic_order": "antiferromagnetic"}, "notes_on_the_results": {"notes": ["None of the figures below is given as a value, since its spins lie on molecules or small clusters, whose atoms turn together, and the model takes each atom for a spin of its own.", "In this calculation it is an insulator. Its spins are F1 0.49 μB, with what they induce around them.", "The chief couplings in meV, each with the first atom's number of such neighbours and how their spins lie: F1–F1 +354.9 (1 at 1.97 Å, parallel), +2.0 (1 at 3.23 Å, opposed), −1.3 (2 at 5.08 Å, opposed), −0.09 (2 at 7.05 Å, opposed).", "All of one atom's couplings add up to: F1 +356 meV. In such a sum each counts as positive where it favours this order. The model fades them out between 7 and 14 Å, and each sum is of the faded ones, though the chief couplings are given whole. In the model, parallel spins lie 1.3 meV per spin above this order, with the structure held.", "In the model this order is stable against every small turn, so no spiral, canting or other order lies lower.", "In a classical Monte Carlo (UppASD) it is disordered even at a twenty-fifth of the 1380 K of mean field, so no ordering temperature or magnons are given. Its couplings of over a twentieth of the strongest join the spins only into small groups. The Curie–Weiss temperature is +1370 K for these classical spins."]}, "run_times": {"this_property": ["r²SCAN single point (24 atoms, 45 k-points, spin-polarised, light settings): 12 s on 16 vCPUs (Intel Xeon).", "r²SCAN single point with exchange couplings (24 atoms, 54 k-points, spin-polarised): 6.7 min on 16 vCPUs (Intel Xeon).", "UppASD, classical Heisenberg Monte Carlo temperature scan with the model's ground state and spin waves (4 spins and 238 couplings per cell, supercells of some thousands of spins): 9 s on 16 vCPUs (AMD EPYC).", "Together these used 1.9 vCPU-hours."]}}